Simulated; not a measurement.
{"material": "amorphous Si₂N₂O", "defect": "Br in place of O", "method": "These results are calculated by density functional theory, in the hybrid HSE06 unless a key names another functional. The film is modelled by 6 periodic cells, with no surface, which were chosen from 32 for a low energy, a wide gap and few dangling bonds. First the learned potential PET-MAD-S 1.6 quenched 1 from the melt at about 60 K/ps, with springs to keep hot anions from pairing; learned NEP potentials quenched 5 from the melt at about 4 K/ps and a chosen density, with springs against gas molecules, and the learned PET-MAD-S 1.6 annealed those. r²SCAN then aged each by keeping whichever of over 100 local disturbances lowered it, and r²SCAN+rVV10 relaxed it to zero stress. Plain r²SCAN then relaxed its atoms once more. Each site is a random O atom of a cell. The film only relaxes about the defect, and isn't melted or annealed with it, so an impurity that was there during growth may be bonded otherwise. Our plane-wave PAW DFT code relaxed each charge at fixed volume and spin, first in r²SCAN (500 eV) from distorted starts and from the neighbouring charges' structures, and then in HSE06 (450 eV) from the best of those, at the k-point (¼, ¼, ¼), with Γ too for the band edges. Spin–orbit coupling and zero-point motion are left out. Charged cells have Kumagai and Oba's correction, and vertical levels that of Gake et al., both in our own code, with the film's dielectric constants from perturbation theory in r²SCAN, at Γ in one to three of its cells.", "known_error": "In our tests, mostly on vacancies, H and main-group guests in oxides and nitrides, a site's thermodynamic level in HSE06 moved by 0.05 eV in VASP at the same structures (root mean square), by 0.2 in a cell four times as large, and by 0.2 with 60% more starts, which moved a mean of six sites by 0.1. Most hardly moved, and a few by 1 eV or more. Those starts moved HSE06's vertical levels by 0.4 eV, and formation energies in both HSE06 and r²SCAN by 0.2, apart from two sites in Si₃N₄. Where we compared them, HSE06's gaps of such cells lay from about 1.5 eV under measured ones (SiO₂ and AlN) to about 1 over (Nb₂O₅), so whether a level near an edge is in a real film's gap isn't settled.", "check_against_measurements": "We found no measured level of an identified defect in an amorphous nitride. In HSE06, eleven vertical levels in amorphous oxides were 0.9 eV from measured absorption, photoemission and detrapping energies (root mean square), which misses our bar of 0.6, though an absorption also has the attraction that these leave out. The error in a change was 1.2 eV, against 2.1 for predicting none. HSE06's thermodynamic levels in two silicate glasses failed against redox potentials in melts: under 80% of pairs were in order, and changes were worse than predicting none. A melt compensates each charge and these cells don't, and the errors follow the defect's charge, by about 1 eV for each unit.", "definitions": "A level is the Fermi level at which two relaxed charges are equal in energy, whatever barrier lies between them. A vertical level keeps the atoms of its first charge, and has no attraction between electron and hole. Each method's edges are its own highest filled and lowest empty levels of the same cell with nothing added. They can be tail states, and they and the film's own traps can lie on the miscoordinated atoms that a fast quench leaves. U is the level at which a charge gains an electron less that at which it loses one. It is given only at sites where every carrier is on or beside the defect, so its mean needn't be the difference of the mean levels. A carrier counts as spread if under about half of it lies in a sphere of 15 atoms' volume. So small a cell can't hold a shallow, hydrogen-like state. A state with no unpaired electron is spin-restricted. Each method has its own state of each charge, which is the lowest that it found, except that one with a spread carrier has to be 0.7 eV lower to count, and one with a carrier trapped elsewhere 0.5 eV. Charges that weren't tried can be lower, as the film itself can trap further carriers. A bond is any contact within 0.45 Å of the covalent radii's sum that no third atom bridges at over 80°. Formation energies have the Fermi level at the method's own valence edge, and exchange atoms with solid Br₂ and O₂ molecules. They leave out what the glass itself gained, where undoing the defect shows a gain. An atom's spin or share is that in its Voronoi cell.", "charges_tried": ["+1", "0", "−1"], "site": "4 of 6", "place_angstrom": [0.39, 3.21, 2.02], "bonds_of_the_O_that_was_there_in_r2scan": "Si at 1.61, Si at 1.64 Å", "the_host_cells_atoms_by_number_of_bonds_in_r2scan": {"N": {"2": 1, "3": 42, "4": 1}, "O": {"2": 21, "3": 1}, "Si": {"4": 43, "5": 1}}, "structure_before_relaxing_made_from_the_r2scan_host": {"lattice_angstrom": [[10.914, -0.054, 0.13], [-0.053, 10.966, 0.241], [0.13, 0.241, 10.804]], "positions_angstrom": {"N1": [7.07, 7.89, 7.65], "N2": [8.35, 8.56, 3.06], "N3": [9.15, 5.31, 3.82], "N4": [4.66, 2.95, 1.29], "N5": [0.16, 7.31, 9.92], "N6": [0.18, 7.77, 3.77], "N7": [9.4, 1.36, 2.13], "N8": [4.72, 7.59, 9.45], "N9": [7.15, 4.11, 5.3], "N10": [1.96, 6.48, 0.44], "N11": [10.13, 6.5, 1.86], "N12": [2.48, 6.41, 8.42], "N13": [0.32, 10.53, 9.38], "N14": [7.04, 9.57, 5.29], "N15": [10.69, 0.41, 7.08], "N16": [4.58, 2.88, 9.33], "N17": [0.65, 8.8, 1.21], "N18": [1.11, 5.06, 3.79], "N19": [4.57, 0.67, 7.57], "N20": [6.7, 1.43, 5.86], "N21": [6.26, 9.37, 9.93], "N22": [10.74, 10.15, 3.73], "N23": [9.74, 8.45, 8.15], "N24": [2.72, 9.41, 2.91], "N25": [6.81, 4.29, 10.28], "N26": [9.08, 0.67, 4.9], "N27": [0.22, 2.04, 4.36], "N28": [8.83, 8.58, 10.92], "N29": [4.14, 2.86, 6.56], "N30": [2.09, 1.67, 8.58], "N31": [4.63, 4.91, 4.65], "N32": [6.81, 4.12, 2.55], "N33": [9.22, 5.74, 6.67], "N34": [9.28, 2.9, 6.58], "N35": [4.42, 7.42, 1.33], "N36": [1.86, 0.17, 0.3], "N37": [9.03, 4.03, 0.93], "N38": [4.16, 11.0, 5.42], "N39": [3.83, 0.69, 2.48], "N40": [4.1, 5.25, 10.42], "N41": [7.07, 0.14, 3.15], "N42": [5.15, 9.08, 3.41], "N43": [2.75, 3.19, 3.56], "N44": [4.99, 5.14, 7.8], "O45": [4.12, 9.87, 0.55], "O46": [9.26, 8.27, 5.68], "O47": [2.71, 5.19, 6.16], "O48": [7.08, 1.91, 0.96], "O49": [8.5, 10.62, 9.13], "O50": [2.2, 10.32, 7.25], "O51": [0.53, 4.55, 7.42], "O52": [0.66, 7.03, 6.59], "O53": [3.16, 6.91, 3.8], "O54": [2.4, 3.08, 10.89], "O55": [7.64, 10.5, 0.95], "O56": [7.62, 6.35, 1.67], "O57": [9.33, 3.99, 8.99], "O58": [6.92, 3.19, 7.84], "O59": [5.27, 2.46, 3.88], "O60": [7.24, 6.82, 5.12], "O61": [8.61, 6.26, 9.69], "O62": [4.64, 9.01, 7.33], "O63": [10.91, 2.27, 10.65], "O64": [2.31, 8.95, 9.78], "O65": [3.49, 5.1, 2.18], "Si66": [10.14, 1.57, 5.9], "Si67": [4.92, 8.69, 10.79], "Si68": [10.18, 0.81, 3.57], "Si69": [3.12, 10.66, 1.51], "Si70": [9.83, 4.28, 7.47], "Si71": [10.1, 2.67, 1.21], "Si72": [4.06, 10.4, 3.85], "Si73": [8.49, 4.71, 10.17], "Si74": [4.24, 4.56, 6.29], "Si75": [7.34, 8.14, 6.09], "Si76": [5.95, 3.99, 4.05], "Si77": [0.45, 7.12, 0.78], "Si78": [3.76, 2.05, 8.1], "Si79": [3.02, 5.13, 3.75], "Si80": [7.46, 0.29, 4.84], "Si81": [9.49, 7.61, 9.65], "Si82": [1.08, 3.31, 3.5], "Si83": [1.27, 9.93, 10.63], "Si84": [4.96, 1.43, 6.0], "Si85": [6.85, 9.4, 3.58], "Si86": [3.91, 3.59, 10.72], "Si87": [3.82, 10.33, 7.02], "Si88": [7.53, 2.85, 6.39], "Si89": [4.01, 2.37, 2.79], "Si90": [1.83, 7.37, 9.63], "Si91": [4.12, 6.09, 8.93], "Si92": [8.19, 5.49, 5.26], "Si93": [9.91, 10.19, 8.44], "Si94": [7.82, 0.76, 1.75], "Si95": [9.74, 8.76, 4.12], "Si96": [0.96, 9.08, 2.88], "Si97": [5.79, 8.5, 8.45], "Si98": [8.3, 4.97, 2.28], "Si99": [8.69, 7.56, 1.66], "Si100": [5.88, 3.93, 8.82], "Si101": [3.5, 6.02, 0.91], "Si102": [1.57, 5.78, 7.13], "Si103": [6.31, 3.32, 1.07], "Si104": [1.55, 1.88, 10.25], "Si105": [3.93, 7.98, 2.88], "Si106": [10.0, 7.32, 6.88], "Si107": [7.79, 9.88, 10.4], "Si108": [1.26, 0.34, 7.84], "Si109": [10.73, 6.05, 3.49], "Br110": [0.39, 3.21, 2.02]}}, "gap_in_hse06_ev": 4.78, "gap_in_r2scan_ev": 3.81, "levels": [{"charges": "+1/0", "above_valence_edge_in_hse06_ev": 3.46, "below_conduction_edge_in_hse06_ev": 1.32, "above_valence_edge_in_r2scan_ev": 2.72, "notes_on_hse06": ["Here the spin changes on the atoms beside the Br, and hardly on the Br itself."]}, {"charges": "0/−1", "above_valence_edge_in_hse06_ev": 3.55, "below_conduction_edge_in_hse06_ev": 1.23, "above_valence_edge_in_r2scan_ev": 3.05, "notes_on_hse06": ["Here the spin changes on the atoms beside the Br, and hardly on the Br itself."]}], "vertical_levels": [{"from_charge": "0", "to_charge": "+1", "above_valence_edge_in_hse06_ev": 1.49, "below_conduction_edge_in_hse06_ev": 3.28}, {"from_charge": "−1", "to_charge": "0", "above_valence_edge_in_hse06_ev": 1.42, "below_conduction_edge_in_hse06_ev": 3.36}], "u_by_charge_in_hse06_ev": {"0": 0.09}, "states_in_hse06": [{"charge": "+1", "unpaired_electrons": 0, "lowest_of_the_charges_tried_at_fermi_levels": "below 3.46 eV", "formation_energy_in_r2scan_ev": 5.03, "correction_included_in_hse06_ev": 0.43, "bonds_of_the_added_Br": "Si at 2.19, Si at 2.31 Å", "unpaired_electrons_tried_in_either_method": [0], "starts": {"HSE06": 1, "r²SCAN": 8}, "largest_force_ev_per_angstrom": 0.025, "relaxed_positions_of_atoms_that_moved_over_0.15_angstrom": {"N18": [1.14, 5.12, 4.03], "N43": [2.82, 3.2, 3.71], "O54": [2.42, 2.95, 10.77], "O63": [10.85, 2.16, 10.52], "Si71": [9.89, 2.59, 0.96], "Si79": [3.08, 5.22, 3.86], "Si82": [1.2, 3.36, 3.88], "Si104": [1.52, 1.77, 10.15], "Br110": [0.65, 3.79, 1.68]}}, {"charge": "0", "unpaired_electrons": 1, "carriers": "on or beside the defect", "lowest_of_the_charges_tried_at_fermi_levels": "above 3.46 eV and below 3.55 eV", "formation_energy_in_r2scan_ev": 7.75, "bonds_of_the_added_Br": "Si at 2.13, Si at 2.73 Å", "atoms_with_most_spin": [{"atom": "Si82", "spin": 0.56, "from_the_added_atom_angstrom": 2.7, "bonds": "N at 1.68, N at 1.75, N at 1.85, Br at 2.73 Å"}], "unpaired_electrons_tried_in_either_method": [1], "starts": {"HSE06": 1, "r²SCAN": 17}, "largest_force_ev_per_angstrom": 0.028, "relaxed_positions_of_atoms_that_moved_over_0.15_angstrom": {"N18": [1.18, 5.16, 4.04], "N37": [8.89, 4.0, 0.86], "N43": [2.82, 3.24, 3.72], "O54": [2.41, 2.99, 10.74], "O63": [10.85, 2.16, 10.51], "Si71": [9.95, 2.62, 1.0], "Si82": [1.3, 3.35, 4.43], "Br110": [0.65, 3.71, 1.81]}}, {"charge": "−1", "unpaired_electrons": 0, "carriers": "on or beside the defect", "lowest_of_the_charges_tried_at_fermi_levels": "above 3.55 eV", "formation_energy_in_r2scan_ev": 10.8, "correction_included_in_hse06_ev": 0.11, "bonds_of_the_added_Br": "Si at 2.28, Si at 2.55 Å", "other_minima": [{"uncorrected_energy_over_this_in_hse06_ev": -0.13, "unpaired_electrons": 0, "carriers": "some trapped elsewhere in the film"}, {"uncorrected_energy_over_this_in_hse06_ev": 0.59, "unpaired_electrons": 2, "carriers": "some trapped elsewhere in the film"}], "unpaired_electrons_tried_in_either_method": [0, 2], "starts": {"HSE06": 3, "r²SCAN": 22}, "largest_force_ev_per_angstrom": 0.031, "relaxed_positions_of_atoms_that_moved_over_0.15_angstrom": {"N2": [8.48, 8.75, 3.12], "N7": [9.46, 1.01, 2.01], "N13": [0.43, 10.41, 9.29], "N19": [4.68, 0.63, 7.47], "N22": [10.92, 10.14, 3.83], "N25": [6.65, 4.35, 10.17], "N28": [8.88, 8.74, 10.96], "N30": [2.22, 1.55, 8.49], "N31": [4.5, 4.94, 4.73], "N32": [6.56, 4.46, 2.69], "N36": [2.03, 0.04, 0.24], "N37": [8.3, 4.35, 0.99], "O45": [4.28, 9.81, 0.55], "O47": [2.59, 5.1, 6.23], "O48": [7.01, 2.05, 1.37], "O54": [2.53, 2.9, 10.9], "O55": [7.36, 10.58, 0.9], "O56": [7.46, 6.77, 1.89], "O57": [9.22, 4.18, 9.03], "O61": [8.48, 6.45, 9.68], "O63": [11.11, 1.84, 10.36], "Si69": [3.25, 10.6, 1.48], "Si71": [9.61, 1.93, 0.39], "Si73": [8.27, 4.9, 10.16], "Si76": [5.85, 4.08, 4.14], "Si98": [8.02, 5.28, 2.36], "Si99": [8.71, 7.75, 1.72], "Si103": [6.52, 3.57, 1.13], "Si104": [1.77, 1.71, 10.16], "Br110": [0.13, 3.66, 1.54]}}]}